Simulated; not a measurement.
{"formula": "MoO2Te", "space_group": "P-1", "property": "plasma frequency and Fermi velocity", "method": {"name": "r²SCAN+U (U = 2.7 eV on Mo)", "program": "The DFT code and BoltzTraP2 26.3.1", "known_error": "In our tests on 28 metals, its plasma frequencies missed the measured ones by 13% in the median and were mostly too high, most of all in the magnets Fe and FeSn, at 1.7 and 2.6 times the measured."}, "notes": ["BoltzTraP2 interpolated the bands from 6690 irreducible k-points. The sums over the Fermi surface are at 300 K, without spin–orbit coupling. The plasma frequency is Drude's, unscreened. All electrons are taken to have one mean free path λ, which isn't calculated. Correlations that make electrons heavier are left out.", "These figures depend on the U, and this method can leave a real Mott insulator metallic.", "These are the figures of the magnetic order that is given, and can change much with that order.", "The remaining notes are on the crystal's structure and ground state.", "A non-collinear magnetic order, of which none was calculated, may be lower.", "r²SCAN+U can choose the wrong magnetic order, or give one to a crystal that really has none."], "caution": "The crystal's structure or ground state is in some doubt; see the notes after the results.", "structure": {"cell": {"a": 3.265, "b": 3.28, "c": 6.539, "alpha": 85.67, "beta": 79.14, "gamma": 63.39}, "sites": [["Mo", "1a", 0, 0, 0], ["O", "2i", 0.2809, 0.3459, 0.1554], ["Te", "1g", 0, 0.5, 0.5]], "relaxed_in": "r²SCAN+U (U = 2.7 eV on Mo)", "starting_structure": "a calculated one from the Alexandria database"}, "values": {"plasma_frequency_eV": 4.34, "rms_fermi_velocity_1e5_m_per_s": 7.36, "resistivity_times_mean_free_path_1e-16_ohm_m2": 22.2, "lowest_plasma_frequency_eV": 1.69, "highest_plasma_frequency_eV": 5.85, "resistivity_times_mean_free_path_along_best_axis_1e-16_ohm_m2": 13.3, "resistivity_times_mean_free_path_along_worst_axis_1e-16_ohm_m2": 79.9}, "ground_state": {"method": "r²SCAN+U", "program": "dft", "energy_above_hull_meV_per_atom": 328, "magnetic_order": "antiferromagnetic", "kind_of_order_is_decided_in_this_method": false}, "notes_on_the_results": {"notes": ["The plasma frequency is 5.85 eV at 4° from [110], 4.41 at 8° from [1−10] and 1.69 at 7° from the normal to the ab plane, with a root mean square of 4.34. On their own k-mesh, these sums have 0.20 states per eV and atom at the Fermi level.", "The resistivity times λ is 13.3 × 10⁻¹⁶ Ω m² at 4° from [110], 21.0 at 13° from [1−10] and 79.9 at 11° from c, with a harmonic mean of 22.2.", "The remaining notes are on the crystal's structure and ground state.", "The crystal's relaxation began in space group R-3m with 4 atoms in the primitive cell, and didn't keep that symmetry.", "Started from a learned potential's guess instead, DFT relaxes the crystal into another form, with space group P-1 and 20.55 Å³ per atom, which is 83 meV per atom lower, and which the energy above the hull doesn't count.", "Against the structure on which the magnetic orders were first compared, the lowest one's relaxation strains the crystal by up to 6.0% and shifts atoms by up to 0.05 Å.", "The crystal comes out as a metal with its U, which suits insulators: a U favours moments, and an order of charges or orbitals that would open a gap can be missed.", "A U works against bonds between atoms of Mo or W, and favours moments in their place: in our tests with r²SCAN, it removed the pairs of MoO₂'s measured structure, and took the real La₂Mo₂O₇ from 9 to 67 meV per atom above the hull. Here such atoms have moments and lie near enough to bond, so those moments, the structure and any gap may be false, and the crystal may seem more stable than it is."]}, "run_times": {"this_property": ["r²SCAN+U single point with band energies, 13 runs (8 atoms, 1,800 k-points, spin-polarised): from 39 s (bands at 296 k-points) to 75 s (bands at 1,115 k-points) on 16 vCPUs, summing to 12 min.", "BoltzTraP2, band interpolation and Boltzmann transport, 3 runs (8 atoms, 6 bands): from 8 s (296 irreducible k-points) to 31 s (2,356 irreducible k-points) on 4 vCPUs (AMD EPYC), summing to 49 s.", "BoltzTraP2, band interpolation and Boltzmann transport (8 atoms, 6 bands, 6,690 irreducible k-points): 96 s on 32 vCPUs (Intel Xeon).", "Together these used 4.2 vCPU-hours."]}}